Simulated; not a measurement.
{"formula": "HoPt2", "space_group": "Fd-3m", "property": "relaxed structure and ground state", "method": {"name": "r²SCAN+D3", "program": "our DFT code", "in_general": "The crystal is relaxed with density functional theory in our DFT code, a plane-wave PAW code, using r²SCAN+D3, with spin. That is r²SCAN, a meta-GGA functional, with the D3(BJ) correction for dispersion forces. DFT starts from a learned potential's guess (PET-MAD or PET-OMat) where that lies near the starting structure, and from the starting structure too where the guess goes far. A few collinear magnetic orders are tried wherever a moment survives, and the relaxation keeps the starting symmetry unless such an order lowers it. All this is at 0 K, for perfectly ordered crystals, without zero-point energy, spin–orbit coupling or a Hubbard U. D3 adds an attraction between pairs of atoms, whose strength goes by their elements and their numbers of neighbours. It is used with Becke–Johnson damping and without its three-body term. D4 has one, but its pair terms differ too, since they depend on charges and have other fitted numbers. In the binding between layers, chains or molecules, that difference outweighed the triples in about half of 38 crystals that we compared. For some elements the pairs' strength can change abruptly with the number of neighbours, which put steps of up to 75 meV per atom in the energies of their measured crystals as we scaled the cells. Such steps turned up with Cr, Mn, Fe, Co, Ni, Ge, Mo, Tc, Ru, Pd, In, Sn, W, Re, Tl and Pb, though seldom with some of them.", "caveats": ["Holding 4f in the core leaves false steps in formation energy. Beyond La's own error against measurement, our sesquioxides in plain r²SCAN are bound too weakly by 0.4 eV for each Pr, 0.25 for Nd and 0.1 for Sm, and too strongly by up to 0.1 for Tb to Er and 0.2 for Tm.", "The steps are smaller in alloys. The energy above competing phases mostly cancels these steps. A frozen 4f shell overstates the lanthanides' contraction. In our r²SCAN tests against measured cells, insulators' volumes were typically 2% too large with Pr or Nd and 1 to 2% too small with Dy to Tm, against 0.5% too large with Y, La or Lu.", "Our PAW files hold the 4f electrons of Ho in the core, as those of a trivalent ion, so its 4f moments and levels are left out unless a method treats that shell by name."]}, "notes": ["Ho is calculated as trivalent, with its 4f electrons held in the core, so their moment and levels are left out. Its PAW file is pslibrary's, regenerated by Quantum ESPRESSO 7.5's atomic code with an added f projector that was set by agreement with VASP.", "Holding 4f in the core leaves false steps in formation energy. Beyond La's own error against measurement, our sesquioxides in plain r²SCAN are bound too weakly by 0.4 eV for each Pr, 0.25 for Nd and 0.1 for Sm, and too strongly by up to 0.1 for Tb to Er and 0.2 for Tm. Gd's and Lu's, with 4f in the valence, are 0.15 and 0.2 too weak on that scale. The steps are smaller in alloys. The energy above competing phases mostly cancels these steps. A frozen 4f shell overstates the lanthanides' contraction. In our r²SCAN tests against measured cells, insulators' volumes were typically 2% too large with Pr or Nd and 1 to 2% too small with Dy to Tm, against 0.5% too large with Y, La or Lu."], "values": {"volume_Å3_per_atom": 18.13, "density_g_per_cm3": 16.95, "formation_energy_eV_per_atom": -1.203, "band_gap_eV": 0.0, "magnetic_order_without_4f_moments": "none"}, "structure": {"origin_choice": 2, "cell": {"a": 7.578}, "sites": [["Ho", "8a", 0.125, 0.125, 0.125], ["Pt", "16d", 0.5, 0.5, 0.5]], "relaxed_in": "r²SCAN+D3", "starting_structure": "a measured one from the Crystallography Open Database", "before_relaxation": {"space_group": "Fd-3m", "origin_choice": 2, "cell": {"a": 7.586}, "sites": [["Ho", "8a", 0.125, 0.125, 0.125], ["Pt", "16d", 0.5, 0.5, 0.5]]}}, "measured": ["Measured at an unlisted temperature: a = 7.586 Å (Transactions of the Metallurgical Society of AIME 236, 1509, 1966; COD 1537883). The relaxed volume is 0.3% smaller."], "notes_on_the_results": {"notes": ["Relaxed HoPt₂: space group Fd-3m, 6 atoms in the primitive cell, 18.13 Å³ per atom, 16.95 g/cm³", "Neighbours: Ho has 12 Pt at 3.14 Å and 4 Ho at 3.28 Å. Pt has 6 Pt at 2.68 Å and 6 Ho at 3.14 Å [icosahedron].", "Formation energy: −1.203 eV per atom, from hcp Ho (space group P6_3/mmc, with weak ferromagnetic 5d moments in r²SCAN+D3) and fcc Pt (space group Fm-3m).", "Magnetism: no moments. No lower state came from starting with parallel or opposed spins. Ho's 4f moment is left out, since its 4f electrons are held in the core.", "Band gap (r²SCAN+D3): none, so it is a metal. The density of states at the Fermi level, averaged over about 0.1 eV, is 0.47 per eV per atom."]}, "run_times": {"this_calculation": ["The learned potential PET-OMat, first guess at the structure, which DFT may not use (6 atoms): 7 s on 4 vCPUs (AMD EPYC).", "Our DFT code, r²SCAN+D3 single point, 11 runs: from 5 s (6 atoms, 7×7×7 k-mesh, light settings) to 22 s (12 atoms, 256 k-points, spin-polarised, light settings) on 4 vCPUs (Intel Xeon), summing to 94 s.", "Our DFT code, r²SCAN+D3 single point (12 atoms, 216 k-points, spin-polarised, light settings): 7 s on 16 vCPUs (AMD EPYC).", "Our DFT code, r²SCAN+D3 relaxation (6 atoms, 7×7×7 k-mesh, 5 steps): 9 s on 4 vCPUs (Intel Xeon).", "Our DFT code, r²SCAN+D3 single point with band energies (6 atoms, 432 k-points, bands at 72 k-points): 7 s on 4 vCPUs (Intel Xeon).", "s-dftd3, D3 dispersion energies at several volumes (6 atoms): 1 s on 4 vCPUs (AMD EPYC).", "Together these used 9.7 vCPU-minutes."]}}